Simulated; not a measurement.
{"formula": "Na3Al(HPO4)(PO4)(OH)", "space_group": "C2/m", "property": "surface energy and band edges", "of": {"face": "(1 0 0)", "termination": "half a plane of Na, with 2 O at 0.36 Å beneath it as cut"}, "method": {"name": "r²SCAN on a slab, with HSE06 for the band edges that are marked so", "program": "dft", "known_error": "In our tests on ten faces, ionisation energies were on average 0.4 eV off in HSE06 and 0.8 in r²SCAN, and up to 1.1 and 1.7 too low (MgO), and seven faces' affinities 0.3 and 0.4 eV off on average, and up to 0.9 and 1.2; the surface energy is untested."}, "notes": ["The band edges are the crystal's own, and leave out the face's states in the gap.", "The cut leaves half of one plane on each side, and a face that ends in a whole plane can have very different values.", "The cut breaks 16.2 Na–O (2.17 to 2.43 Å) bonds per nm², besides 4.0 H···O (1.63 Å) hydrogen bonds, for the two new faces together.", "The slab is bare and stoichiometric. A learned potential (PET-OMat) chose its cut and starting positions, from which r²SCAN relaxed it, with its middle held. A reconstruction may have been missed.", "The remaining notes are on the crystal's structure and ground state.", "The gap in r²SCAN is typically 20 to 30% too narrow, by our tests."], "caution": "Some of these results are doubtful; see the notes after them.", "structure": {"cell": {"a": 15.23, "b": 7.046, "c": 7.018, "beta": 96.65}, "sites": [["Na", "4e", 0.25, 0.25, 0], ["Na", "4h", 0, 0.2349, 0.5], ["Na", "4i", 0.3874, 0, 0.7866], ["Al", "4f", 0.25, 0.25, 0.5], ["H", "4i", 0.0612, 0, 0.8971], ["H", "4i", 0.1916, 0, 0.6789], ["P", "4i", 0.1201, 0, 0.207], ["P", "4i", 0.3782, 0, 0.2752], ["O", "4i", 0.0264, 0, 0.2604], ["O", "4i", 0.1197, 0, 0.9791], ["O", "4i", 0.2414, 0, 0.6059], ["O", "4i", 0.3338, 0, 0.0697], ["O", "4i", 0.4781, 0, 0.2876], ["O", "8j", 0.1511, 0.321, 0.6163], ["O", "8j", 0.1715, 0.1799, 0.2733]], "relaxed_in": "r²SCAN", "starting_structure": "a calculated one from the Materials Project", "slab": {"atoms": 102, "thickness_A": 22.7, "surface_cell": {"a": 7.05, "b": 7.02, "gamma": 90.0}}}, "values": {"surface_energy_J_per_m2": 0.62, "ionisation_energy_eV": 6.26, "electron_affinity_eV": 0.95, "ionisation_energy_hse06_eV": 7.13, "electron_affinity_hse06_eV": 0.65, "gap_at_face_eV": 4.77, "filled_surface_states_above_valence_top_eV": 0.22, "empty_surface_states_below_conduction_bottom_eV": 0.33, "tensile_surface_stress_averaged_over_directions_N_per_m": 0.8, "outer_atoms_move_out_from_slab_middle_A": {"Na": -0.12}}, "ground_state": {"method": "r²SCAN", "program": "dft", "energy_above_hull_meV_per_atom": 0, "magnetic_order": "none"}, "notes_on_the_results": {"notes": ["The lowest of the face's empty states lies only 1.27 eV under the vacuum level, and so may reach well outside the face."]}, "run_times": {"this_property": ["The learned potential PET-OMat, first guess at the structure, which DFT may not use (34 atoms): 13 s on 4 vCPUs (AMD EPYC).", "The learned potential PET-OMat, screening and relaxations of candidate slabs, 5 runs: from 3.1 min (at most 128 atoms, 1 face) to 17 min (at most 128 atoms, 11 faces) on 16 vCPUs, summing to 36 min.", "r²SCAN relaxation in a fixed cell, 4 runs (cell with vacuum): from 28 s (68 atoms, 9 k-points, 7 steps) to 83 s (102 atoms, 6 k-points, 13 steps) on 16 vCPUs (AMD EPYC), summing to 4.0 min.", "r²SCAN single point, 14 runs: from 8 s (34 atoms, 45 k-points) to 2.9 min (102 atoms, 64 k-points, cell with vacuum) on 16 vCPUs, summing to 11 min.", "r²SCAN single point, 3 runs (34 atoms, 36 k-points): 18 to 21 s each on 4 vCPUs (AMD EPYC), summing to 59 s.", "r²SCAN single point with band energies, 2 runs (102 atoms, 9 k-points, bands at 20 k-points, cell with vacuum): 98 s to 2.0 min each on 16 vCPUs.", "r²SCAN single point with band energies, 2 runs (34 atoms, bands at 1 k-point): 11 s (18 k-points) and 13 s (24 k-points) on 4 vCPUs (AMD EPYC).", "HSE06 single point with band energies (34 atoms, 18 k-points, bands at 1 k-point): 16 s on 16 vCPUs (AMD EPYC).", "HSE06 single point (68 atoms, 4 k-points, cell with vacuum): 47 s on 16 vCPUs (AMD EPYC).", "Together these used 15 vCPU-hours.", "These runs were for 5 cuts of its faces together."]}}